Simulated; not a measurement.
{"formula": "CaY12Ni6", "space_group": "Im-3", "property": "electric field gradients and quadrupole couplings", "method": {"name": "r²SCAN", "program": "our DFT code", "known_error": "In our tests on 74 crystals, none a known magnet or with a U, 83 quadrupole couplings lay typically 10% from the measured ones, but small ones can be far off, and in four salts with nearly degenerate d orbitals Fe's Mössbauer splittings were mostly 1.6 to 3 times too large."}, "notes": ["The gradients are for atoms at rest. Vzz is the tensor's principal value of largest size. A coupling is the size of eQVzz/h, for the isotope's tabulated quadrupole moment Q (Stone, IAEA, INDC(NDS)-0833, 2021).", "The gradient at Ni is less sure than the known error says. In our repeats of gradients over 0.3 × 10²¹ V/m² that passed our other checks, our DFT code's and VASP's sizes differed by over a quarter at 17 of 48 sites of Ni and 12 of 44 of Ir, against 4% of all others.", "The gradients are those of the magnetic state, whose order, uneven filling of the orbitals or slight distortion can give a site a gradient or an asymmetry that the structure's symmetry forbids. Where it makes a site's atoms differ, the largest is given. An NQR line leaves out the hyperfine field of that order, which would split it."], "caution": "Some of these results are doubtful; see the notes after them.", "structure": {"cell": {"a": 9.943}, "sites": [["Ca", "2a", 0, 0, 0], ["Y", "24g", 0, 0.1868, 0.3154], ["Ni", "12e", 0.1208, 0, 0.5]], "relaxed_in": "r²SCAN", "starting_structure": "a calculated one from the Alexandria database"}, "values": {"sites": {"Ca": {"Vzz_1e21_V_per_m2": 0.0}, "Y": {"Vzz_1e21_V_per_m2": -4.83, "asymmetry": 0.28}, "Ni": {"Vzz_1e21_V_per_m2": 7.07, "asymmetry": 0.49, "Vzz_axis": "along ⟨100⟩", "isotope": "61Ni", "quadrupole_coupling_size_MHz": 27.7, "highest_NQR_line_MHz": 14.4}}}, "ground_state": {"method": "r²SCAN", "program": "our DFT code", "energy_above_hull_meV_per_atom": 54, "magnetic_order": "ferromagnetic"}, "notes_on_the_results": {"notes": ["By Löwdin's projections, Ni's d orbitals hold 8.90 electrons, and dxy + dx²−y² − (dxz + dyz)/2 − dz² is +0.03, with z along the axis of Vzz. These counts move charge from anions to cations, so they compare only between sites with like neighbours, and to about 0.03 electron. A positive imbalance makes Vzz more positive, but uneven p orbitals, which aren't counted, often outweigh it.", "At Y, a coarser mesh of k-points may change the gradient by up to a quarter, or by 0.04 × 10²¹ V/m² where it is small.", "The remaining notes are on the crystal's structure and ground state.", "DFT often gives a metal weak moments that the real one lacks, so this one's may not be real."]}, "run_times": {"this_property": ["Our DFT code, r²SCAN single point with electric field gradients, 2 runs (19 atoms, spin-polarised): 56 s (6×6×6 k-mesh) and 2.0 min (8×8×8 k-mesh) on 16 vCPUs (Intel Xeon).", "Our DFT code, r²SCAN single point (19 atoms, 6×6×6 k-mesh, spin-polarised): 68 s on 16 vCPUs (Intel Xeon).", "Together these used 66 vCPU-minutes."]}}